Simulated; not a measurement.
{"formula": "As2TeSe2", "space_group": "R-3m", "property": "Seebeck coefficient against doping and temperature", "of": {"carriers": "holes"}, "method": {"name": "Boltzmann equation at a constant relaxation time, on HSE06's bands with spin–orbit coupling, as our own script fitted them to its levels and r²SCAN's", "program": "The DFT code and BoltzTraP2 26.3.1", "known_error": "In our tests on 16 doped crystals with gaps under 1 eV in r²SCAN, it missed 66 measured coefficients by 20 μV/K in the median, and nine in ten by under 70. Our checks add no k-points between the lines that a note describes, so a value can occasionally be off by several times what they show, above all where many bands cross near an edge, as in a supercell."}, "notes": ["The undoped values hang on the gap, and the coefficient above all on the assumption that electrons and holes have the same relaxation time. At 300 K they hold only for a perfect crystal, since a real one's defects can outnumber so few carriers.", "Each mass is that of one parabolic band with as many holes and the same conductivity or Seebeck coefficient. Those are of the holes alone, and count the undoped crystal's own among them.", "The values without an axis are for grains of all orientations side by side.", "While one sign of carrier conducts, the coefficient depends on how the relaxation time changes with energy, and not on its length. The second set of values has scattering in proportion to the density of states, which in doped crystals missed measurements by more, nearly always falling short, and sometimes had the wrong sign.", "Doping only moves the Fermi level in the static crystal's bands, which is crude at 10²¹ per cm³. Phonon drag and polarons are left out, and whether the crystal can be so doped or so heated isn't calculated."], "caution": "Some of these results are doubtful; see the notes after them.", "structure": {"cell": {"a": 3.872, "c": 28.462}, "sites": [["As", "6c", 0, 0, 0.4009], ["Te", "3a", 0, 0, 0], ["Se", "6c", 0, 0, 0.2161]], "relaxed_in": "r²SCAN+rVV10", "starting_structure": "a calculated one from the Alexandria database"}, "values": {"net_doping_per_cm3": [1e+18, 1e+19, 1e+20, 1e+21], "seebeck_coefficient_microvolt_per_K": {"300 K": [514, 319, 149, 54], "600 K": [368, 428, 244, 99], "900 K": [-123, 238, 302, 141]}, "seebeck_coefficient_with_scattering_by_density_of_states_microvolt_per_K": {"300 K": [432, 239, 84, 20], "600 K": [-176, 325, 164, 48], "900 K": [-283, -152, 202, 80]}, "seebeck_coefficient_by_axis_microvolt_per_K": {"a": {"300 K": [522, 327, 157, 60], "600 K": [326, 440, 256, 108], "900 K": [-159, 212, 314, 150]}, "c": {"300 K": [502, 307, 136, 37], "600 K": [460, 408, 220, 74], "900 K": [7, 307, 276, 116]}}, "conductivity_over_relaxation_time_1e18_per_ohm_m_s": {"300 K": [0.093, 0.92, 8.0, 53], "600 K": [0.095, 0.7, 6.6, 50], "900 K": [0.8, 0.88, 5.7, 47]}, "conductivity_over_relaxation_time_by_axis_1e18_per_ohm_m_s": {"a": {"300 K": [0.084, 0.83, 7.5, 58], "600 K": [0.098, 0.69, 6.6, 55], "900 K": [0.94, 0.95, 6.0, 53]}, "c": {"300 K": [0.11, 1.1, 8.9, 44], "600 K": [0.089, 0.72, 6.6, 40], "900 K": [0.52, 0.72, 5.1, 36]}}, "undoped_seebeck_coefficient_microvolt_per_K": {"300 K": -454, "600 K": -244, "900 K": -166}, "undoped_seebeck_coefficient_with_scattering_by_density_of_states_microvolt_per_K": {"300 K": -835, "600 K": -429, "900 K": -284}, "undoped_seebeck_coefficient_by_axis_microvolt_per_K": {"a": {"300 K": -567, "600 K": -296, "900 K": -199}, "c": {"300 K": -88, "600 K": -57, "900 K": -43}}, "undoped_conductivity_over_relaxation_time_1e18_per_ohm_m_s": {"300 K": 0.00021, "600 K": 0.086, "900 K": 0.84}, "undoped_conductivity_over_relaxation_time_by_axis_1e18_per_ohm_m_s": {"a": {"300 K": 0.00024, "600 K": 0.1, "900 K": 0.99}, "c": {"300 K": 0.00015, "600 K": 0.057, "900 K": 0.53}}, "undoped_carriers_of_each_sign_per_cm3": {"300 K": 550000000000000.0, "600 K": 3.1e+17, "900 K": 4e+18}, "fermi_level_below_the_valence_band_top_eV": {"300 K": [-0.09, -0.03, 0.05, 0.21], "600 K": [-0.24, -0.12, 0.0, 0.19], "900 K": [-0.31, -0.24, -0.07, 0.17]}, "conductivity_mass_in_electron_masses": {"300 K": [0.3, 0.31, 0.35, 0.53], "600 K": [0.4, 0.4, 0.43, 0.56], "900 K": [0.48, 0.48, 0.5, 0.6]}, "seebeck_mass_in_electron_masses": {"300 K": [1.2, 1.2, 1.3, 1.8], "600 K": [1.4, 1.4, 1.5, 1.8], "900 K": [1.6, 1.6, 1.7, 1.9]}, "highest_power_factor_over_relaxation_time_1e10_W_per_m_K2_s": {"300 K": 18, "600 K": 52, "900 K": 95}, "doping_at_that_power_factor_per_cm3": {"300 K": 1e+20, "600 K": 5e+20, "900 K": 1e+21}, "seebeck_coefficient_at_that_power_factor_microvolt_per_K": {"300 K": 133, "600 K": 132, "900 K": 141}, "gap_of_these_bands_eV": 0.52}, "ground_state": {"method": "r²SCAN+rVV10", "program": "dft", "energy_above_hull_meV_per_atom": 72, "magnetic_order": "none"}, "notes_on_the_results": {"notes": ["The bands are r²SCAN's, corrected by a fit to HSE06's own levels at 42 k-points. Near the edges the fit misses a point that is left out of it by about 6 meV, on average.", "The bands have a gap of 0.52 eV, against a gap of 0.31 eV in r²SCAN with spin–orbit coupling.", "Within 0.3 eV of their top, the valence bands have maxima at a point near k = (0, 0.11, 1.19) (6 valleys) and at Γ (one valley, 0.14 eV lower). Here k is in the reciprocal axes of the conventional cell. Valleys with a barrier of under 15 meV between them count as one. Where two bands cross, the interpolation can make the crossing look like a valley.", "The sums count the calculated bands' states within 1.2 eV of the band edges, with BoltzTraP2's limit on the Fermi function's argument (fd._FD_XMAX) set to 60. For the second set, our script finds the mean squared velocity at each energy in bins of 0.005 meV, on up to eight randomly shifted k-meshes.", "BoltzTraP2 interpolated the bands from 1,589 k-points that symmetry leaves distinct, and misses further points near the edges by about 1 meV. The crystal's lattice planes lie up to 9.5 Å apart, so each k-point near a band edge was put on a line of 12 across the zone, at right angles to those planes. As a check, the sums were repeated with lines of half as many, and with a Fourier series that is smoother from one line to the next, each time with other random shifts. That changes the given tables of Seebeck coefficients and conductivities by 4% or less, with a coefficient's size taken as at least 86 μV/K and at most 500.", "The undoped crystal's own electrons and holes change the coefficient by 10 μV/K or more up to 10¹⁸ per cm³ at 600 K and up to 10¹⁹ at 900 K, and the second set's often at heavier doping and lower temperature too. Those values, of which some even have their sign reversed, hang on the gap, and on giving electrons and holes the same relaxation time.", "The highest power factor is sought among the dopings of 10¹⁷ to 10²¹ per cm³ that give the coefficient the carriers' own sign, and leave the Fermi level within 0.5 eV of the gap. At 900 K it is still rising at one of those limits.", "The remaining notes are on the crystal's structure and ground state.", "Another structure of this formula, one built by analogy with a form of Sb₂TeSe₂, in space group R3m, lies 51 meV per atom below the crystal.", "In r²SCAN+rVV10, a gap as narrow as this crystal's is often half the real one, or less."]}, "run_times": {"this_property": ["r²SCAN single point, 2 runs (5 atoms): 7 s (100 k-points) and 11 s (432 k-points) on 4 vCPUs (AMD EPYC).", "r²SCAN single point with band energies, 4 runs (5 atoms, 242 k-points): from 9 s (bands at 58 k-points) to 14 s (bands at 106 k-points) on 4 vCPUs (AMD EPYC), summing to 41 s.", "r²SCAN+SOC single point with band energies, 6 runs (5 atoms, 169 k-points): from 8 s (bands at 49 k-points) to 12 s (bands at 129 k-points) on 16 vCPUs (AMD EPYC), summing to 60 s.", "r²SCAN+SOC single point with band energies, 2 runs (5 atoms, 169 k-points): 12 s (bands at 8 k-points) and 21 s (bands at 24 k-points) on 4 vCPUs (Intel Xeon).", "Gaussian-process model of a hybrid's correction to the bands, 3 runs: 1 to 2 s each on 4 vCPUs (AMD EPYC), summing to 5 s.", "HSE06+SOC single point with band energies, 2 runs (5 atoms, 49 k-points, light settings): 54 s (bands at 19 k-points) and 79 s (bands at 15 k-points) on 16 vCPUs (AMD EPYC).", "r²SCAN+SOC single point with band energies, 6 runs (5 atoms, 169 k-points): from 18 s to 1.8 min (both of those: bands at 179 k-points) on 16 vCPUs (Intel Xeon), summing to 6.0 min.", "BoltzTraP2, band interpolation and Boltzmann transport, 3 runs (5 atoms, 6 bands): from 58 s to 2.0 min (both of those: 1,589 irreducible k-points) on 4 vCPUs, summing to 4.8 min.", "BoltzTraP2, band interpolation and search for valleys (5 atoms, 6 bands, 519 irreducible k-points): 34 s on 4 vCPUs (AMD EPYC).", "Together these used 2.9 vCPU-hours."]}}